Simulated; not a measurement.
{"formula": "KCa2ReN4", "space_group": "Pmn2_1", "property": "orbital make-up of the electronic states", "method": {"name": "r²SCAN, with Löwdin's projections of the states", "program": "our DFT code", "known_error": "In our tests on 61 crystals, our DFT code and VASP agreed within 0.05 eV on a centre and 1 point on a share nine times in ten, but another choice of orbitals often changes a share by 10 to 60% of itself, and typically moves a centre by 0.1 eV, or by 0.3 for an early metal's d and 0.7 for a metal's p."}, "notes": ["Our DFT code projects the states on free atoms' orbitals, made orthogonal by Löwdin's method, and our own script averages over energy, so counts and shares are approximate.", "A shell's centre is the mean energy of the middle 80% of its filled states, over all its element's atoms, and its marks are the means around their 10% and 90% points. Its count includes its share of the bonds, so a formally empty shell has one too.", "What a shell has below the lowest energy that is counted, as in the 2s bands of N, O and F, is left out, so its count can be short.", "Energies are from the valence-band top, and states are counted down to −12 eV, or −17 for K 3p. A shell may have gaps between its marks, so its centre is a mean and needn't be a level. Weight in a distant band can pull a mark far out, and the centre too.", "The shares of the highest filled and the lowest empty state are means over any states that are degenerate with them. Those within 0.3 eV can differ, since a flatter band nearby can outweigh that state.", "The rest of the states lies in shells that aren't named, such as most elements' outer s, or in no orbital, as between the atoms. Most metals' empty p shells aren't projected on, so their neighbours' counts and shares take in part of that weight.", "The empty d shell of Ca is projected on for the shares, and not for the counts.", "The d shell of Ca is wide enough to take in part of the neighbours' states, so its weight in the filled states can be too high.", "These states are calculated without spin–orbit coupling, which would split Re 5d.", "The remaining notes are on the crystal's structure and ground state.", "The gap in r²SCAN is typically 20 to 30% too narrow, by our tests."], "structure": {"cell": {"a": 8.341, "b": 5.901, "c": 5.7}, "sites": [["K", "2a", 0, 0.2081, 0], ["Ca", "4b", 0.2475, 0.3015, 0.486], ["Re", "2a", 0, 0.803, 0.4642], ["N", "2a", 0, 0.1074, 0.5123], ["N", "2a", 0, 0.7581, 0.1501], ["N", "4b", 0.1825, 0.6783, 0.5838]], "relaxed_in": "r²SCAN", "starting_structure": "a calculated one from the Alexandria database"}, "values": {"filled_shells": {"K 3p": {"electrons_per_atom": 6.0, "centre_eV": -12.97, "lower_mark_eV": -13.5, "upper_mark_eV": -12.5}, "Re 5d": {"electrons_per_atom": 4.2, "centre_eV": -3.75, "lower_mark_eV": -4.0, "upper_mark_eV": -3.5}, "N 2p": {"electrons_per_atom": 4.4, "centre_eV": -1.73, "lower_mark_eV": -3.8, "upper_mark_eV": -0.2}}, "shares_within_0.3_eV_of_the_valence_band_top_percent": {"N 2p": 91, "Ca 3d": 6, "the rest": 3}, "shares_within_0.3_eV_of_the_conduction_band_bottom_percent": {"Re 5d": 37, "N 2p": 24, "Ca 3d": 23, "the rest": 17}, "shares_of_the_highest_filled_state_percent": {"N 2p": 93, "Ca 3d": 4, "the rest": 3}, "shares_of_the_lowest_empty_state_percent": {"Re 5d": 39, "N 2p": 23, "Ca 3d": 17, "the rest": 20}}, "ground_state": {"method": "r²SCAN", "program": "our DFT code", "energy_above_hull_meV_per_atom": 0, "magnetic_order": "none"}, "notes_on_the_results": {"notes": ["The highest energy at which K 3p holds most of the states is −13.07 eV, with no empty range between that and the next filled states."]}, "run_times": {"this_property": ["Our DFT code, r²SCAN single point with density of states, 2 runs (16 atoms, 75 k-points, 700-point k-mesh for the density of states): 60 to 69 s each on 16 vCPUs (Intel Xeon).", "Of these, the runs added for the analysis of the shells (methods run: r²SCAN) used 18 vCPU-minutes.", "Of these, the runs added for the analysis of the band edges (methods run: r²SCAN) used 16 vCPU-minutes.", "A calculation may also rest on runs that weren't added for it."]}}